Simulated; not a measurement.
{"formula": "Fe11Ti5O24", "space_group": "P1", "property": "effective masses", "method": {"name": "r²SCAN+U without spin–orbit coupling or phonons, as the bare bands' conductivity masses, averaged over each edge's carriers at 300 K", "program": "The DFT code and BoltzTraP2 26.3.1"}, "notes": ["A carrier's mass is the harmonic mean over directions.", "The distance to the next band is the least at one k-point, among the states within 0.1 eV of the edge.", "A density-of-states mass is that of one band with both spins which would hold as many carriers.", "The moments are held in their order, which a real crystal may have lost at 300 K. Another order, even of nearly the same energy, can halve or double a heavy mass.", "Values are capped at 50 mₑ. A heavier mass is only rough, and the interpolation's noise can make it far too light.", "The calculated cell is nearly 4 copies of a smaller one. That folds the bands, so the next band can be the same one, brought from another wavevector.", "These masses can depend strongly on the U, and with the same U two codes differed by a quarter in one of our tests. Real carriers in such a crystal may hop as small polarons, which are left out.", "The remaining notes are on the crystal's structure and ground state.", "In our tests on oxides, the gap in r²SCAN with a U missed measured ones by 0.5 eV on average, and was about as often too wide as too narrow.", "r²SCAN+U can choose the wrong magnetic order, or give one to a crystal that really has none."], "caution": "Some of these results are doubtful; see the notes after them.", "values": {"electron_mass_mₑ": 32, "electron_masses_by_direction_mₑ": {"at 5° from [01−1]": 18, "at 20° from the normal to the bc plane": 40, "at 11° from [1−1−1]": "over 50"}, "electron_density_of_states_mass_mₑ": 10, "effective_density_of_conduction_states_at_300_K_per_cm3": 8.5e+20, "distance_to_the_next_conduction_band_of_its_spin_eV": 0.01, "distance_to_the_conduction_bottom_of_the_other_spin_eV": 0.35, "hole_mass_mₑ": "over 50", "hole_masses_by_direction_mₑ": {"at 3° from [011]": "over 50", "at 15° from [11−1]": "over 50", "at 17° from [1−11]": "over 50"}, "hole_density_of_states_mass_mₑ": 17, "effective_density_of_valence_states_at_300_K_per_cm3": 1.8e+21, "distance_to_the_next_valence_band_of_its_spin_eV": 0.06, "distance_to_the_valence_top_of_the_other_spin_eV": 1.1}, "structure": {"cell": {"a": 7.529, "b": 7.476, "c": 8.812, "alpha": 66.69, "beta": 66.7, "gamma": 85.46}, "sites": [["Fe", "1a", 0, 0, 0], ["Fe", "1a", 0.0015, 0.4959, 1.0003], ["Fe", "1a", 0.0703, 0.0569, 0.2891], ["Fe", "1a", 0.2531, 0.7435, 0.5001], ["Fe", "1a", 0.3189, 0.8127, 0.7946], ["Fe", "1a", 0.5054, 0.4929, 0.0049], ["Fe", "1a", 0.4983, 0.992, 0.0058], ["Fe", "1a", 0.5731, 0.5657, 0.2952], ["Fe", "1a", 0.7476, 0.2453, 0.5015], ["Fe", "1a", 0.7559, 0.745, 0.5061], ["Fe", "1a", 0.8131, 0.3116, 0.7951], ["Ti", "1a", 0.0629, 0.5608, 0.2895], ["Ti", "1a", 0.2505, 0.2519, 0.4982], ["Ti", "1a", 0.3146, 0.3122, 0.7963], ["Ti", "1a", 0.5686, 0.0553, 0.2935], ["Ti", "1a", 0.8153, 0.8104, 0.7956], ["O", "1a", 0.0053, 0.8078, 0.8867], ["O", "1a", 0.074, 0.2585, 0.3989], ["O", "1a", 0.0882, 0.2417, 0.729], ["O", "1a", 0.0871, 0.2374, 0.0324], ["O", "1a", 0.2221, 0.5849, 0.0543], ["O", "1a", 0.2457, 0.5734, 0.7468], ["O", "1a", 0.2545, 0.5498, 0.382], ["O", "1a", 0.3202, 0.004, 0.8915], ["O", "1a", 0.3356, 0.9944, 0.5506], ["O", "1a", 0.3414, 0.9777, 0.2476], ["O", "1a", 0.4653, 0.3394, 0.5551], ["O", "1a", 0.4911, 0.314, 0.2548], ["O", "1a", 0.502, 0.3027, 0.8852], ["O", "1a", 0.5736, 0.7558, 0.394], ["O", "1a", 0.582, 0.7339, 0.747], ["O", "1a", 0.5885, 0.7323, 0.055], ["O", "1a", 0.7201, 0.0907, 0.0568], ["O", "1a", 0.7412, 0.0647, 0.7573], ["O", "1a", 0.7518, 0.0552, 0.3895], ["O", "1a", 0.8199, 0.5033, 0.8917], ["O", "1a", 0.8312, 0.4783, 0.5516], ["O", "1a", 0.8364, 0.4855, 0.2394], ["O", "1a", 0.9676, 0.8271, 0.5668], ["O", "1a", 0.9879, 0.8092, 0.2546]], "relaxed_in": "r²SCAN+U (U = 2.5 eV on Fe and 1.4 eV on Ti)", "starting_structure": "a calculated one from the Materials Project"}, "ground_state": {"method": "r²SCAN+U", "program": "dft", "energy_above_hull_meV_per_atom": 18, "magnetic_order": "ferrimagnetic"}, "notes_on_the_results": {"notes": ["Electrons: 18.4 mₑ at 5° from [01−1], 40.1 at 20° from the normal to the bc plane and 69 at 11° from [1−1−1], with a harmonic mean of 32.0. Their density-of-states mass, that of one band with both spins which would hold as many carriers as all their valleys do, is 10.5 mₑ. At the edge's own wavevector, the next band of its spin lies 0.07 eV higher. Among the states within 0.1 eV of the edge, that vertical distance falls to about 0.01 eV. The other spin's edge lies about 0.35 eV higher.", "Holes: 210 mₑ at 3° from [011], 230 at 15° from [11−1] and 380 at 17° from [1−11], with a harmonic mean of 260. Their density-of-states mass, that of one band with both spins which would hold as many carriers as all their valleys do, is 17.1 mₑ. At the edge's own wavevector, the next band of its spin lies 0.10 eV lower. Among the states within 0.1 eV of the edge, that vertical distance falls to about 0.06 eV. The other spin's edge lies about 1.10 eV lower."], "on_the_method": {"known_error": "We have no test on magnets or on bands as narrow as its electrons' and holes', whose masses depend strongly on the functional and the U, and whose real carriers often hop as small polarons."}}, "run_times": {"this_property": ["r²SCAN+U single point with band energies, 7 runs (40 atoms, 100 k-points, spin-polarised): from 3.1 min (bands at 2 k-points) to 10 min (bands at 160 k-points) on 16 vCPUs, summing to 42 min.", "BoltzTraP2, band interpolation and Boltzmann transport (40 atoms, 21 bands, 116 irreducible k-points): 6 s on 4 vCPUs (AMD EPYC).", "Together these used 11 vCPU-hours."]}}